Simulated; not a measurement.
{"formula": "SrY2O4", "space_group": "Cmcm", "property": "point defect", "of": {"defect": "interstitial O"}, "method": {"name": "r²SCAN supercell at one k-point, searched from several starting structures in PBEsol, relaxed in VASP, given its energies by single points in our DFT code, corrected for its size, and set against HSE06's band edges", "program": "VASP 6.6.1 for the supercells' structures, with our DFT code for their energies, our DFT code for the band edges and the permittivity, and pydefect 0.10.1 for the correction", "known_error": "This sort of defect wasn't checked systematically, but donors' levels deeper than 0.1 eV were 0.4 eV from measured ones on average, and anion vacancies' 0.6 eV; formation energies were 0.5 eV off for Schottky and Frenkel pairs, nearly all in halides, and a like calculation of neutral oxygen vacancies was 0.8 eV off. All those tests but the oxygen vacancies' had VASP's energies for the supercells, and not our DFT code's. The cells weren't relaxed again in our DFT code, which would usually change the energies only slightly. A capture's relaxation and emission peak are more sensitive to that."}, "notes": ["Charges from +2 to −2 were calculated, in a supercell of 70 atoms whose images lie 10.1 Å apart. There, at one mean-value k-point, away from Γ, VASP relaxed 16 defect structures with PBEsol, and then, with r²SCAN, the best at each charge that the defect held. A relaxation stops, often at its first step in the second functional, once it is predicted to gain under 4 meV more in the first or 8 meV in the second, and that gain is counted. One that runs out of steps may have up to 50 meV left. The size correction (after Kumagai and Oba) uses a static permittivity of 16.2 to 19.2 by axis.", "The remaining notes are on the crystal's structure and ground state.", "The gap in r²SCAN is typically 20 to 30% too narrow, by our tests."], "caution": "Some of these results are doubtful; see the notes after them.", "structure": {"cell": {"a": 3.363, "b": 11.15, "c": 11.096}, "sites": [["Sr", "4c", 0, 0.1128, 0.25], ["Y", "8f", 0, 0.3669, 0.0727], ["O", "4a", 0, 0, 0], ["O", "4c", 0, 0.4545, 0.25], ["O", "8f", 0, 0.2645, 0.6087]], "relaxed_in": "r²SCAN", "starting_structure": "a calculated one from the Alexandria database"}, "values": {"host_band_gap_eV": 4.7, "stable_charges": [1, 0, -2], "transition_levels": [{"charges": "+1/0", "above_valence_band_eV": 0.92, "below_conduction_band_eV": 3.78}, {"charges": "0/-2", "above_valence_band_eV": 2.94, "below_conduction_band_eV": 1.76}], "formation_energy_with_fermi_level_at_valence_band_top_eV": {"+1": 0.87, "0": 1.8, "-1": 5.21, "-2": 7.68}, "formation_energy_with_fermi_level_in_mid_gap_eV": 1.8, "growth_for_these_energies": {"favours_the_defect": "most", "chemical_potentials_from_elements_at_0_K_eV": {"O": -1.1}, "in_equilibrium_with": ["the phases into which the crystal would decompose, in its place", "O₂ gas at 1000 K and 1 bar"]}, "opposite_growth": {"chemical_potentials_from_elements_at_0_K_eV": {"O": -5.95}, "in_equilibrium_with": ["the phases into which the crystal would decompose, in its place", "elemental Sr", "solid SrO from the Materials Project"], "adds_to_formation_energy_eV": 4.85}, "unpaired_electrons": {"+1": 1, "0": 0, "-2": 0}, "capture_of_a_carrier": {"charge_before": -2, "captures": "hole", "zero_phonon_line_eV": 2.48, "relaxation_energy_eV": null, "mean_phonon_energy_meV": null, "huang_rhys_factor": null, "classical_barrier_to_nonradiative_capture_eV": null, "emission_peak_if_radiative_eV": null, "emission_width_at_300_K_eV": null}}, "ground_state": {"method": "r²SCAN", "program": "our DFT code", "energy_above_hull_meV_per_atom": 32, "magnetic_order": "none"}, "notes_on_the_results": {"notes": ["Aligned by the mean electrostatic potential, HSE06's valence-band top lies 0.76 eV below r²SCAN's, and its conduction-band bottom 0.26 eV above r²SCAN's, whose gap is 3.68 eV with the supercell's settings. Unless it is said below, a deep level stays put while those edges move, so its depth changes by that edge's shift.", "The formation energies and levels are from single points in our DFT code with r²SCAN, at the same k-point, on the structures that VASP relaxed: the perfect cell's and the defect's at charges of +2, +1, 0, −1 and −2. The elements' energies are our DFT code's too, as the chemical potentials are. The structures, the spins, the orbitals that decide which states count and the relaxation that follows a capture are VASP's. So are r²SCAN's own gap and band edges above, and the energy by which the perfect crystal traps a carrier, which therefore compares only roughly with the energies here.", "The level (0/−2) takes more than one electron at once (negative U), and there the charge −1 lies 0.47 eV higher.", "At a charge of −2, it has 2 Y at 2.06 to 2.09 Å, 2 Sr at 2.36 Å and 2 O at 2.40 to 2.45 Å. At a charge of 0, it has 1 O at 1.49 Å. At a charge of +1, with one unpaired electron and 74% of the atoms' spin on three O, it has 1 O at 1.45 Å.", "These energies put the crystal 22 meV per atom above its competing phases of other formulas, which is within the functional's error, so it is taken as level with them, which narrows the chemical potentials' range or fixes them. From its element at 0 K, whatever else that would form, it costs 1.10 eV less.", "At a charge of −2 the defect can capture a hole from the valence-band top, which frees 2.48 eV. The energy that the atoms then give to phonons is uncertain, since before they move the captured carrier may lie partly in a band, so it isn't given, and nor is what follows from it. Any error in HSE06's gap passes into these energies. This capture is at the level (−1/−2), 2.48 eV above the valence-band top and 2.22 eV below the conduction-band bottom. That isn't among the levels above, since the state at a charge of −1 misses being stable by 0.47 eV where it comes nearest. In that state, with one unpaired electron and 78% of the atoms' spin on two O, it has 2 O at 2.12 to 2.28 Å, 2 Y at 2.23 Å and 2 Sr at 2.33 Å. The hole is taken from its band's edge, though by this method it first traps itself in this crystal, by 0.62 eV, which would lower the zero-phonon line by as much.", "With the Fermi level at the valence-band top, the formation energy is 2.10 eV at a charge of +2. By these runs that charge is never stable, and in a larger cell the defect may not keep it.", "O₂ is taken as no richer than at 1000 K and 1 bar, and all else is at 0 K. With the Fermi level less than 0.86 eV below the conduction-band bottom its energy is below zero, so it would form until it had pushed the Fermi level back.", "Each charge's spin was chosen at a k-point that splits degenerate levels, and in PBEsol unless another came close there, so a higher one may be the true one. Only its likeliest places were calculated, so a lower one may have been missed. Only the nearest neighbours are listed, so longer bonds may be left out. HSE06 often makes so wide a gap too narrow, by a few tenths of an eV or, in the widest, by over 2 eV, so levels may lie further from one edge or both than is given, and one just inside the true gap may be missed. The edges' error also passes into the formation energies of charged states, and of those with a shallow or localised carrier.", "The remaining notes are on the crystal's structure and ground state.", "The crystal lies 32 meV per atom above another structure of this formula, a measured one (COD 2002282) in space group Pnma."]}, "run_times": {"this_property": ["Our DFT code, r²SCAN single point (14 atoms, 48 k-points): 9 s on 4 vCPUs (AMD EPYC).", "Our DFT code, HSE06 single point with band energies (14 atoms, 24 k-points, bands at 1 k-point): 30 s on 16 vCPUs (AMD EPYC).", "Our DFT code, r²SCAN single point with band energies (14 atoms, 96 k-points, bands at 4 k-points): 13 s on 4 vCPUs (AMD EPYC).", "Our DFT code, r²SCAN DFPT Γ-point phonons, permittivity and Born charges with their ground state (14 atoms, 48 k-points, further k-points of its own for the field's response): 28 s on 16 vCPUs (AMD EPYC).", "pydefect, finite-size charge corrections, 17 runs: 2 to 3 s each on 4 vCPUs, summing to 40 s.", "Our DFT code, r²SCAN single point, 6 runs (1 k-point): from 13 s (70 atoms) to 58 s (71 atoms, spin-polarised, charged cell) on 4 vCPUs, summing to 3.6 min.", "Its runs, timed or not, include those on the perfect crystal, and any on an element, but not those behind its hull of competing phases."]}}